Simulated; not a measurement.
{"formula": "Ca3Ni2In2", "space_group": "Pbcm", "property": "relaxed structure and formation energy", "method": {"name": "r²SCAN", "program": "dft", "known_error": "On alloys and other crystals with few anions or none in our tests, it missed measured formation enthalpies by 0.05 eV per atom and volumes by 1.5% on average. Its competing phases and elements may have used any of our builds. Put on one zero, their energies agreed within 0.13 meV per atom in nine of ten, but about one magnetic run in fifty ended in another state."}, "notes": ["A learned potential took the relaxation's first steps, and DFT finished it. No distortion of lower symmetry was looked for, except any that an order of spins or orbitals brings, so the crystal may be unstable against one.", "The hull is built from a list of measured and predicted phases of these elements, in the same method. Most of those were relaxed by a learned potential and then loosely by DFT, which in a few left the potential's cell as it was.", "In our tests the cohesive energies of 22 transition metals missed by 0.4 eV per atom on average, and a compound carries its elements' errors in proportion.", "The states at the Fermi level are averaged over about 0.1 eV.", "A label such as Ca1 counts that element's sites, in the structure's order.", "The formation energy is relative to fcc Ca, ferromagnetic fcc Ni and tetragonal In.", "Our list of phases has no other structure of this formula, so none was compared."], "values": {"formation_energy_eV_per_atom": -0.352, "energy_above_hull_meV_per_atom": 37, "cohesive_energy_eV_per_atom": 3.26, "band_gap_eV": 0.0, "states_at_fermi_level_per_eV_per_atom": 0.58, "unenhanced_sommerfeld_coefficient_mJ_per_K2_per_mol_of_atoms": 1.37, "density_g_per_cm3": 4.7, "volume_Å3_per_atom": 23.61, "magnetic_order": "none", "dimensions_of_bonding": 3, "is_polar": false, "nearest_neighbours_Å": {"Ni–In": 2.6, "Ca–Ni": 2.87, "Ca–In": 3.09}, "neighbours": {"Ca1": "5 In at 3.09 to 3.39 Å, 4 Ni (2 at 3.23 and 2 at 3.26 Å) and 6 Ca (2 at 3.75, 2 at 3.78 and 2 at 3.88 Å)", "Ca2": "4 Ni at 2.87 to 3.33 Å, 5 In at 3.23 to 3.53 Å and 5 Ca at 3.55 to 3.88 Å", "Ni": "3 In (1 at 2.60, 1 at 2.61 and 1 at 2.64 Å), 1 Ni at 2.78 Å and 6 Ca at 2.87 to 3.33 Å", "In1": "4 Ni (2 at 2.60 and 2 at 2.64 Å) and 8 Ca at 3.34 to 3.53 Å [distorted icosahedron]", "In2": "2 Ni at 2.61 Å (117° apart) and 7 Ca at 3.09 to 3.31 Å"}, "lowest_mixture_of_other_formulas": [{"formula": "CaIn", "space_group": "I4/mmm", "share_of_atoms": 0.476, "formation_energy_eV_per_atom": -0.586, "structure_is_from": "the Materials Project"}, {"formula": "CaNi3", "space_group": "R-3m", "share_of_atoms": 0.381, "formation_energy_eV_per_atom": -0.115, "structure_is_from": "the Materials Project"}, {"formula": "Ca2In", "space_group": "Pnma", "share_of_atoms": 0.143, "formation_energy_eV_per_atom": -0.468, "structure_is_from": "the Materials Project"}], "energy_above_that_mixture_meV_per_atom": 37}, "structure": {"cell": {"a": 5.883, "b": 8.283, "c": 13.563}, "sites": [["Ca", "4d", 0.1432, 0.2424, 0.25], ["Ca", "8e", 0.3462, 0.6038, 0.5955], ["Ni", "8e", 0.1203, 0.53, 0.0862], ["In", "4c", 0.1359, 0.25, 0], ["In", "4d", 0.3368, 0.5905, 0.25]], "relaxed_in": "r²SCAN", "before_relaxation": {"source": "a calculated one from the Alexandria database", "space_group": "Pbcm", "cell": {"a": 5.914, "b": 8.28, "c": 13.758}, "sites": [["Ca", "4d", 0.137, 0.2459, 0.25], ["Ca", "8e", 0.3458, 0.6033, 0.5954], ["Ni", "8e", 0.1241, 0.5321, 0.0878], ["In", "4c", 0.1402, 0.25, 0], ["In", "4d", 0.3473, 0.5942, 0.25]]}}, "notes_on_the_results": {"notes": ["No lower state came from starting with parallel or opposed spins."]}, "run_times": {"relaxation_and_ground_state": ["The learned potential PET-OMat, first guess at the structure, which DFT may not use (28 atoms): 12 s on 4 vCPUs (Intel Xeon).", "r²SCAN single point (28 atoms, 18 k-points, spin-polarised): 86 s on 4 vCPUs (Intel Xeon).", "r²SCAN single point, 11 runs: from 12 s to 84 s (both of those: 28 atoms, 48 k-points, spin-polarised, light settings) on 16 vCPUs, summing to 7.8 min.", "r²SCAN relaxation (28 atoms, 60 k-points, 4 steps): 36 s on 16 vCPUs (Intel Xeon).", "r²SCAN single point with band energies (28 atoms, 105 k-points, bands at 100 k-points): 82 s on 16 vCPUs (Intel Xeon).", "Together these used 2.7 vCPU-hours."]}}